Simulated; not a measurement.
{"formula": "TaFe2Ru", "space_group": "P4mm", "property": "Mössbauer parameters", "of": {"nucleus": "99Ru"}, "method": {"name": "r²SCAN", "program": "dft", "known_error": "In our tests its isomer shifts missed 11 measured ones by 0.06 mm/s on average, of a range of 1.9."}, "notes": ["The parameters are for atoms at rest. Velocities are for the γ ray of 89.4 keV. The coupling is eQVzz, for the excited level's tabulated quadrupole moment Q of +231 mb (Stone, IAEA, INDC(NDS)-0833, 2021).", "The hyperfine field rests on the calculated magnetic order, leaves out its orbital and dipolar parts, which can be as large, and isn't given as a value. In our tests on two oxides, with parallel spins, it was 0.9 and 2.9 times the measured one.", "The isomer shift is against Ru metal, from the density at the nucleus by a straight line that is fitted to the measured shifts of 11 sites. Four of those are complex ions, which we calculated in salts of our own choice. We haven't compared this nucleus's calculated couplings with measured ones.", "Spin–orbit coupling is left out, which can move the gradients at and beside Ta. In our tests it moved some heavy elements' by next to nothing, and Bi's in Bi₂Se₃ by over half.", "The gradients are those of the magnetic state, whose order, uneven filling of the orbitals or slight distortion can give a site a gradient or an asymmetry that the structure's symmetry forbids.", "The remaining notes are on the crystal's structure and ground state.", "r²SCAN puts the magnetic metals Cr, Fe and Co too low in energy beside many of their compounds, so one that has been made can seem unstable, most of all where that element is among its competing phases.", "r²SCAN can give a metal moments that are too large, or that the real one lacks, and can choose the wrong order."], "structure": {"cell": {"a": 3.064, "c": 5.886}, "sites": [["Ta", "1a", 0, 0, 0], ["Fe", "1a", 0, 0, 0.4804], ["Fe", "1b", 0.5, 0.5, 0.257], ["Ru", "1b", 0.5, 0.5, 0.7399]], "relaxed_in": "r²SCAN", "starting_structure": "a calculated one from the Alexandria database"}, "values": {"sites": {"Ru": {"isomer_shift_mm_per_s": -0.07, "quadrupole_coupling_mm_per_s": -0.21, "Vzz_1e21_V_per_m2": -2.77, "asymmetry": 0, "Vzz_axis": "along c (towards a neighbouring Fe)", "contact_hyperfine_field_T": null}}}, "ground_state": {"method": "r²SCAN", "program": "dft", "energy_above_hull_meV_per_atom": 52, "magnetic_order": "ferromagnetic"}, "notes_on_the_results": {"notes": ["At Ru the calculation gives a contact hyperfine field of −33.0 T, counted as positive along the crystal's net spin moment.", "By Löwdin's projections, Ru's d orbitals hold 7.43 electrons, and dxy + dx²−y² − (dxz + dyz)/2 − dz² is −0.02, with z along the axis of Vzz. These counts move charge from anions to cations, so they compare only between sites with like neighbours, and to about 0.03 electron. A positive imbalance makes Vzz more positive, but uneven p orbitals, which aren't counted, often outweigh it."]}, "run_times": {"this_property": ["r²SCAN single point with electric field gradients, 2 runs (4 atoms, spin-polarised): 35 s (7,056 k-points) and 70 s (17,576 k-points) on 16 vCPUs (AMD EPYC).", "r²SCAN single point (4 atoms, 3,600 k-points, spin-polarised): 3.6 min on 4 vCPUs (Intel Xeon).", "Together these used 43 vCPU-minutes."]}}